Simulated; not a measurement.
{"formula": "TiRuPtGa", "space_group": "I-4m2", "property": "orbital make-up of the electronic states", "method": {"name": "r²SCAN, with Löwdin's projections of the states", "program": "our DFT code", "known_error": "In our tests on 61 crystals, our DFT code and VASP agreed within 0.05 eV on a centre and 1 point on a share nine times in ten, but another choice of orbitals often changes a share by 10 to 60% of itself, and typically moves a centre by 0.1 eV, or by 0.3 for an early metal's d and 0.7 for a metal's p."}, "notes": ["Our DFT code projects the states on free atoms' orbitals, made orthogonal by Löwdin's method, and our own script averages over energy, so counts and shares are approximate.", "A shell's centre is the mean energy of the middle 80% of its filled states, over all its element's atoms, and its marks are the means around their 10% and 90% points. Its count includes its share of the bonds, so a formally empty shell has one too.", "Energies are from the Fermi level, and states are counted down to −12 eV, or −17 for Ti 3d, Ga 4s and Ga 4p. A shell may have gaps between its marks, so its centre is a mean and needn't be a level. Weight in a distant band can pull a mark far out, and the centre too.", "Densities of states are of both spins, and are converged to about 5%, except beside narrow peaks and in dips. Those at the Fermi level are averaged over about 0.1 eV, so beside a steep edge they take in its tail.", "The rest of the states lies in shells that aren't named, such as most elements' outer s, or in no orbital, as between the atoms. Most metals' empty p shells aren't projected on, so their neighbours' counts and shares take in part of that weight.", "These states are calculated without spin–orbit coupling, which would split Pt 5d."], "values": {"filled_shells": {"Ti 3d": {"electrons_per_atom": 2.8, "centre_eV": -2.77, "lower_mark_eV": -5.8, "upper_mark_eV": -0.7}, "Ru 4d": {"electrons_per_atom": 7.5, "centre_eV": -2.41, "lower_mark_eV": -5.2, "upper_mark_eV": -1.0}, "Pt 5d": {"electrons_per_atom": 8.9, "centre_eV": -4.41, "lower_mark_eV": -5.8, "upper_mark_eV": -2.1}, "Ga 4s": {"electrons_per_atom": 1.2, "centre_eV": -7.66, "lower_mark_eV": -9.4, "upper_mark_eV": -2.2}, "Ga 4p": {"electrons_per_atom": 2.4, "centre_eV": -4.11, "lower_mark_eV": -6.6, "upper_mark_eV": -1.1}}, "states_at_the_fermi_level_per_eV_per_atom": 0.26, "mean_states_per_eV_per_atom_in_ranges_from_the_fermi_level": {"−1.5 to 0 eV": 0.6, "−0.3 to 0 eV": 0.26, "0 to 0.3 eV": 0.27, "0 to 1.5 eV": 0.69}, "shares_at_the_fermi_level_percent": {"Ti 3d": 36, "Ru 4d": 28, "Ga 4p": 14, "Pt 5d": 13, "Ga 4s": 2, "the rest": 8}, "states_at_the_fermi_level_per_eV_per_atom_of_its_element": {"Ti 3d": 0.36, "Ru 4d": 0.29, "Pt 5d": 0.13, "Ga 4s": 0.018, "Ga 4p": 0.14}}, "structure": {"cell": {"a": 4.097, "c": 6.865}, "sites": [["Ti", "2a", 0, 0, 0], ["Ru", "2c", 0, 0.5, 0.25], ["Pt", "2d", 0, 0.5, 0.75], ["Ga", "2b", 0, 0, 0.5]], "relaxed_in": "r²SCAN", "starting_structure": "a calculated one from the Alexandria database"}, "ground_state": {"method": "r²SCAN", "program": "our DFT code", "energy_above_hull_meV_per_atom": 0, "magnetic_order": "none"}, "notes_on_the_results": {"notes": ["Within 1.5 eV of the Fermi level the density of states, per eV and atom and averaged over about 0.1 eV, is highest (1.54) at the upper end of that range. Within 1.5 eV of the Fermi level it is lowest (0.26) at the Fermi level."]}, "run_times": {"this_property": ["Our DFT code, r²SCAN single point with density of states (4 atoms, 10×10×10 k-mesh, 19×19×19 k-mesh for the density of states): 50 s on 4 vCPUs (AMD EPYC)."]}}